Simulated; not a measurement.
{"formula": "Ca5AuPb4", "space_group": "P4/mmm", "property": "plasma frequency and Fermi velocity", "method": {"name": "r²SCAN", "program": "The DFT code and BoltzTraP2 26.3.1", "known_error": "In our tests on 28 metals, its plasma frequencies missed the measured ones by 13% in the median and were mostly too high, most of all in the magnets Fe and FeSn, at 1.7 and 2.6 times the measured."}, "notes": ["BoltzTraP2 interpolated the bands from 200 irreducible k-points. The sums over the Fermi surface are at 300 K, without spin–orbit coupling. The plasma frequency is Drude's, unscreened. All electrons are taken to have one mean free path λ, which isn't calculated. Correlations that make electrons heavier are left out."], "structure": {"cell": {"a": 3.62, "c": 21.588}, "sites": [["Ca", "1a", 0, 0, 0], ["Ca", "2g", 0, 0, 0.2095], ["Ca", "2g", 0, 0, 0.4162], ["Au", "1d", 0.5, 0.5, 0.5], ["Pb", "2h", 0.5, 0.5, 0.1048], ["Pb", "2h", 0.5, 0.5, 0.3138]], "relaxed_in": "r²SCAN", "starting_structure": "a calculated one from the Alexandria database"}, "values": {"plasma_frequency_eV": 5.78, "rms_fermi_velocity_1e5_m_per_s": 9.85, "resistivity_times_mean_free_path_1e-16_ohm_m2": 16.0, "lowest_plasma_frequency_eV": 2.2, "highest_plasma_frequency_eV": 6.9, "resistivity_times_mean_free_path_along_best_axis_1e-16_ohm_m2": 11.8, "resistivity_times_mean_free_path_along_worst_axis_1e-16_ohm_m2": 58.3}, "ground_state": {"method": "r²SCAN", "program": "dft", "energy_above_hull_meV_per_atom": 3, "magnetic_order": "none"}, "notes_on_the_results": {"notes": ["The plasma frequency is 6.90 eV in the ab plane and 2.20 along c, with a root mean square of 5.78. On their own k-mesh, these sums have 0.37 states per eV and atom at the Fermi level.", "The resistivity times λ is 11.8 × 10⁻¹⁶ Ω m² in the ab plane and 58.3 along c, with a harmonic mean of 16.0."]}, "run_times": {"this_property": ["r²SCAN single point with band energies (10 atoms, 162 k-points, bands at 45 k-points): 35 s on 4 vCPUs (Intel Xeon).", "r²SCAN single point with band energies, 4 runs (10 atoms, 162 k-points): from 13 s (bands at 200 k-points) to 36 s (bands at 320 k-points) on 16 vCPUs, summing to 95 s.", "BoltzTraP2, band interpolation and Boltzmann transport, 3 runs (10 atoms, 10 bands): from 16 s (100 irreducible k-points) to 20 s (45 irreducible k-points) on 4 vCPUs (AMD EPYC), summing to 52 s.", "Together these used 31 vCPU-minutes."]}}